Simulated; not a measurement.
{"formula": "Cu2Br13", "space_group": "P-1", "property": "magnetic ordering temperature, exchange couplings and magnons", "method": {"name": "r²SCAN+rVV10 fit to collinear orders' energies, with a classical Monte Carlo", "program": "The DFT code and UppASD 6.0.2", "known_error": "Our tests had too few crystals with such spins to give its error."}, "notes": ["These values belong to the calculated collinear order, which may well not be the real one, and another order would have others.", "The couplings are from the energies of collinear orders, with the relaxed crystal held. 12 runs were made, in cells of up to 30 atoms. The k-meshes have 24 to 48 points.", "This fit gave KCuF₃ five times its measured temperature, so with spins on Cu its temperatures may be far too high.", "The Curie–Weiss temperature is much rougher than an ordering temperature, and can have the wrong sign where couplings compete.", "A coupling's neighbours are the number of such pairs that an atom of its first site has, on average.", "With the same couplings, quantum spins S would have mean-field and Curie–Weiss temperatures (S + 1)/S times as large as these classical ones.", "The remaining notes are on the crystal's structure and ground state.", "r²SCAN+rVV10 can choose the wrong magnetic order, or give one to a crystal that really has none."], "caution": "Some of these results are doubtful; see the notes after them.", "values": {"neel_temperature_K": 3.8, "mean_field_temperature_K": 132, "curie_weiss_temperature_K": 126, "model_keeps_the_order": true, "magnon_bandwidth_meV": 269, "fastest_magnon_speed_km_per_s": 3.4, "mean_spins_with_what_they_induce_μB": {"Cu": 0.5}, "chief_couplings": [{"pair": "Cu–Cu", "distance_Å": 3.35, "neighbours": 1, "spins": "parallel", "J_meV": 32.8}, {"pair": "Cu–Cu", "distance_Å": 6.58, "neighbours": 1, "spins": "parallel", "J_meV": 0.48}, {"pair": "Cu–Cu", "distance_Å": 7.58, "neighbours": 2, "spins": "opposed", "J_meV": -0.36}]}, "structure": {"cell": {"a": 8.097, "b": 7.576, "c": 7.872, "alpha": 100.2, "beta": 94.54, "gamma": 103.5}, "sites": [["Cu", "2i", 0.3237, 0.951, 0.3566], ["Br", "1a", 0, 0, 0], ["Br", "2i", 0.113, 0.113, 0.3229], ["Br", "2i", 0.1109, 0.4567, 0.7198], ["Br", "2i", 0.1933, 0.6256, 0.2483], ["Br", "2i", 0.4465, 0.5656, 0.6921], ["Br", "2i", 0.3877, 0.0375, 0.6853], ["Br", "2i", 0.5349, 0.7501, -0.0147]], "relaxed_in": "r²SCAN+rVV10", "starting_structure": "a calculated one from the Alexandria database"}, "ground_state": {"method": "r²SCAN+rVV10", "program": "dft", "energy_above_hull_meV_per_atom": 71, "magnetic_order": "antiferromagnetic", "kind_of_order_is_decided_in_this_method": false}, "notes_on_the_results": {"notes": ["They are fitted to E = −Σ J e·e over pairs of unit vectors, so a positive J favours parallel spins. There are 4 couplings, out to 7.6 Å, which take in those of longer bonds. Of the couplings, 1 is too small to tell from none, and taken as none. The fit misses the energies by 0.16 meV per spin, where those energies span 34 meV per spin.", "All of one atom's couplings add up to: Cu +34.0 meV. In such a sum each counts as positive where it favours this order. In the model, parallel spins lie 0.71 meV per spin above this order, with the structure held.", "In the model this order is stable against every small turn, so no spiral, canting or other order lies lower.", "In one direction its order has next to no stiffness, since its layers or chains are hardly coupled or since couplings cancel, and a lone layer or chain of such spins never quite orders. So the Monte Carlo's figure is only an estimate: the temperature at which the order spreads across the finite sample that was simulated, or across one of its layers. Whether and where the real crystal orders would depend on its anisotropy and on quantum fluctuations, which are left out.", "The magnons are from linear spin-wave theory without anisotropy. The long waves' speed in the slowest direction couldn't be settled. The highest magnons lie above this calculation's gap of about 0.21 eV, though the theory assumes that they lie far below the electrons' own excitations. So their bandwidth may be far too high.", "The remaining notes are on the crystal's structure and ground state.", "The crystal's relaxation moved far from the starting structure.", "The magnetic order is undecided, since the lowest states are too close to rank with confidence.", "In r²SCAN+rVV10, a gap as narrow as this crystal's is often half the real one, or less."]}, "run_times": {"this_property": ["r²SCAN+rVV10 single point, 12 runs (spin-polarised): from 17 s (15 atoms, 48 k-points) to 41 s (30 atoms, 24 k-points) on 16 vCPUs (Intel Xeon), summing to 5.1 min.", "UppASD, classical Heisenberg Monte Carlo temperature scan with the model's ground state and spin waves, 2 runs (4 spins and 8 couplings per cell, supercells of some thousands of spins): 53 s to 6.1 min each on 16 vCPUs (AMD EPYC).", "Together these used 3.2 vCPU-hours."]}}